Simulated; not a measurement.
{"defect": "interstitial H", "place": "3.8 Å inside the electrode from interface 1", "stack": "monoclinic HfO₂(010) between Pt(111) electrodes", "series": ["Interstitial H, in a stack of monoclinic HfO₂(010) between Pt(111) electrodes, by its depth", "Interstitial H inside the electrode, for monoclinic HfO₂ between electrodes, by the electrode"], "model": "The clean cell has 248 atoms and an area of 107 Å², with sides of 11.0 and 10.2 Å. It repeats the electrode and the oxide with no vacuum, so it's a shorted capacitor with two interfaces, whose outer planes of metal are 21.2 Å apart. The electrode is 5 atomic planes of fcc Pt(111). It's strained by +2.0% and −2.7% in the plane, to fit the oxide, which has r²SCAN's lattice. The oxide has its exact formula, with no further oxygen for the electrode. From interface 1 to 2, its planes of 8 cations have 8, 16, 16, 16, 16, 16, 16 and 8 O atoms before, between and after them. The learned potential PET-MAD annealed its faces from 2200 K, with springs that kept the electrode whole and the layers from mixing. r²SCAN took the lowest of 3 such stacks, tried 28 local disturbances on it (none of the last round lowered it by over 0.06 eV), and relaxed its atoms and period. It is one model, and a real interface has many structures.", "method": "Plane-wave PAW DFT, with waves that fade out about a cutoff of 510 eV and end at 561, a shifted 2×2×1 k-mesh and 0.2 eV of Gaussian smearing, extrapolated to none. The meta-GGA r²SCAN relaxed all the atoms. The screened hybrid HSE06, the meta-GGA LAK and the GGA PBEsol are single points on its structures. Each functional's last run had a search for lower electronic states, and a free spin unless a note says otherwise. A hybrid gives the oxide the widest gap of these, and is the least suited to the metal. The learned potential PET-MAD tried it in 14 voids of this region, and relaxed 20 more starts around the best. r²SCAN relaxed 5 of the resulting forms. Before r²SCAN's lowest form was chosen, another learned potential relaxed 64 distortions of the best so far, and r²SCAN relaxed 3 of the new forms that it gave. The lattice is the clean stack's. Every formation energy includes r²SCAN's step to a 4×4×1 mesh, which is +0.00 eV. The oxide's band edges are its bulk's in the same functional, lined up by the potential at its inner atoms. The cell is neutral, so any charge on the defect comes from the electrodes, whose Fermi level sets it. Every value is for this cell's 9.4 × 10¹³ defects per cm², with no correction to a lone defect. Inside the oxide that density favours smaller charges, lowers a positive defect's levels and raises a negative one's. No value has vibrations or temperature.", "known_errors": "Against 10 measured barriers for electrons, in stacks with stoichiometric interfaces, HSE06 was 1.34 eV off on average (42% of their size), mostly too low. That failed our check, as it did no better between like cases than predicting no change. Against 8 measured barriers for electrons, in stacks with oxidised interfaces, HSE06 was 0.80 eV off on average (25% of their size), mostly too low. That failed our check, as it did no better between like cases than predicting no change. A defect's shift of the barrier had the measured sign in 9 of 9 cases in HSE06, as a median over sites, though 7 of those medians were under 0.1 eV. No formation energy or size of a shift was checked. Where this model's barriers differ from a real gate's, a defect inside the oxide can take another charge there, and its energy differs by about its charge times that. In r²SCAN, doubling the cell's area (at one k-point) lowered the formation energies of charged defects inside the oxide by 0.07 to 0.21 eV in HfO₂ (four cases, averaging 3.5% of their mean size) and by 0.4 to 0.5 eV in SiO₂ (three, 23%). It moved two in amorphous Al₂O₃ by −0.1 and +0.7 eV, the second of which had rebuilt the small cell's glass, and two at an interface by up to 0.06 eV. A harder search, from other random starts, agreed within 0.02 eV in 22 of 23 sampled cases, and lowered one O vacancy in a glass by 1.4 eV (23%). Both used only PET-MAD. Further starts from another learned potential lowered 5 of 50 cases by over 0.1 eV, by a median of 0.4 eV (19%) and up to 4.8, and the method says whether this case had those. No search annealed, so a lower form can still be missed, above all in a glass.", "notes": ["It's only metastable here: a relaxation in which the atom left this region gave a lower formation energy, of about 0.21 eV in r²SCAN.", "With a free spin HSE06 makes a false magnet of this electrode (0.34 μB on its average atom), so its values here have no spin.", "With a free spin LAK makes a false magnet of this electrode (0.29 μB on its average atom), so its values here have no spin."], "conventions": "A formation energy exchanges atoms with H₂ molecules. Edges and peaks count from the Fermi level, and the near atoms' places from the defect, with z rising through the oxide from interface 1 to 2. The barrier runs from the Fermi level to the oxide's conduction edge. The bands' shift fades towards a far electrode because the two are shorted. The barrier's shift follows that of the bands back to the nearer interface, and a positive one raises the electrode's effective work function.", "formation_energy_eV": {"HSE06": 0.18, "LAK": 0.51, "r²SCAN": 0.38, "PBEsol": 0.23}, "electron_barrier_of_the_clean_interface_eV": {"HSE06": 2.74, "LAK": 2.38, "r²SCAN": 2.26, "PBEsol": 1.93}, "shift_of_that_barrier_eV": {"HSE06": 0.02, "LAK": 0.02, "r²SCAN": 0.02, "PBEsol": 0.02}, "agreement_of_the_functionals": {"formation_energy": "the same sign in all, with a spread of 0.33 eV, or 102% of its mean size", "shift_of_the_barrier": "within 0.02 eV of zero in all, with a spread of 0.00 eV"}, "relaxed_structure": {"r²SCAN": {"bonds_angstrom": {"H249": {"Pt61": 1.76, "Pt45": 1.83, "Pt46": 1.85, "Pt42": 1.86}}, "largest_move_of_a_host_atom_angstrom": {"within 5 Å": 0.16, "beyond": 0.04}, "near_atoms_angstrom": {"H249": [0.0, 0.0, 0.0], "Pt61": [-0.04, 0.02, 1.76], "Pt45": [-0.14, -1.65, -0.77], "Pt46": [1.39, 0.91, -0.82], "Pt42": [-1.45, 0.89, -0.74], "Pt49": [2.68, -0.02, 1.47], "Pt64": [1.25, -2.43, 1.55], "Pt33": [2.59, -1.59, -0.82], "Pt58": [-1.29, 2.48, 1.53], "Pt62": [1.41, 2.43, 1.52], "Pt57": [-2.81, 0.0, 1.55], "Pt60": [-1.51, -2.41, 1.54], "Pt31": [1.22, -0.72, -3.04], "Pt41": [-2.89, -1.57, -0.79], "Pt43": [0.04, 3.31, -0.79], "Pt27": [-1.54, -0.72, -3.01], "Pt28": [-0.07, 1.71, -3.05]}}}, "other_minima_without_the_electronic_search": {"r²SCAN": [{"eV_higher": 0.05, "bonded_to": "four Pt"}, {"eV_higher": 0.13, "bonded_to": "three Pt"}, {"eV_higher": 0.16, "bonded_to": "three Pt"}]}, "electrons": {"HSE06": {"oxide_edges_nearest_the_defect_in_the_clean_stack_eV": {"valence": -2.94, "conduction": 2.74}, "bader_charges": {"H249": 0.0, "Pt61": -0.01, "Pt45": 0.01, "Pt46": 0.03, "Pt42": 0.03}, "their_changes_from_the_clean_stack": {"Pt61": 0.0, "Pt45": 0.0, "Pt46": 0.01, "Pt42": 0.01}, "shift_of_the_oxide's_bands_eV_by_distance_from_that_interface": {"4 Å": 0.01, "7 Å": 0.01, "11 Å": 0.02, "14 Å": 0.02, "17 Å": 0.01}}, "LAK": {"oxide_edges_nearest_the_defect_in_the_clean_stack_eV": {"valence": -2.42, "conduction": 2.38}, "bader_charges": {"H249": -0.07, "Pt61": 0.02, "Pt45": 0.04, "Pt46": 0.05, "Pt42": 0.05}, "their_changes_from_the_clean_stack": {"Pt61": 0.02, "Pt45": 0.02, "Pt46": 0.03, "Pt42": 0.03}, "shift_of_the_oxide's_bands_eV_by_distance_from_that_interface": {"4 Å": 0.01, "7 Å": 0.02, "11 Å": 0.02, "14 Å": 0.02, "17 Å": 0.01}}, "r²SCAN": {"oxide_edges_nearest_the_defect_in_the_clean_stack_eV": {"valence": -2.32, "conduction": 2.26}, "bader_charges": {"H249": -0.04, "Pt61": 0.01, "Pt45": 0.03, "Pt46": 0.04, "Pt42": 0.04}, "their_changes_from_the_clean_stack": {"Pt61": 0.01, "Pt45": 0.01, "Pt46": 0.02, "Pt42": 0.02}, "spin_on_the_near_atoms_muB": 0.0, "shift_of_the_oxide's_bands_eV_by_distance_from_that_interface": {"4 Å": 0.01, "7 Å": 0.02, "11 Å": 0.02, "14 Å": 0.02, "17 Å": 0.01}}, "PBEsol": {"oxide_edges_nearest_the_defect_in_the_clean_stack_eV": {"valence": -2.05, "conduction": 1.93}, "bader_charges": {"H249": 0.0, "Pt61": 0.0, "Pt45": 0.01, "Pt46": 0.02, "Pt42": 0.03}, "their_changes_from_the_clean_stack": {"Pt61": 0.0, "Pt45": 0.0, "Pt46": 0.01, "Pt42": 0.01}, "spin_on_the_near_atoms_muB": 0.0, "shift_of_the_oxide's_bands_eV_by_distance_from_that_interface": {"4 Å": 0.01, "7 Å": 0.01, "11 Å": 0.02, "14 Å": 0.01, "17 Å": 0.01}}}, "run_times": ["survey of an interstitial's places with the learned potential PET-MAD (249 atoms): 77 s on 16 vCPUs (AMD EPYC).", "search of the defect's forms with the learned potential PET-MAD (249 atoms): 124 s on 16 vCPUs (Intel Xeon).", "relaxation with r²SCAN, 9 runs (248 to 249 atoms): 144 to 1,388 s each on 16 vCPUs (AMD EPYC, AMD EPYC 9755, AMD EPYC 9R45, Intel Xeon, Intel Xeon 6975P-C).", "single point with r²SCAN, 4 runs (248 to 249 atoms): 320 to 1,758 s each on 32 vCPUs (AMD EPYC, AMD EPYC 9755, Intel Xeon).", "relaxations with a learned potential, and not DFT (249 atoms): 9 s on one shared H100.", "single point with HSE06, 2 runs (248 atoms): 98 to 614 s each on one H200.", "single point with HSE06 (249 atoms): 5,180 s on 60 vCPUs (Intel Xeon).", "single point with LAK (248 atoms): 2,996 s on 32 vCPUs (AMD EPYC).", "single point with LAK, 2 runs (248 to 249 atoms): 590 to 903 s each on 16 vCPUs (AMD EPYC, Intel Xeon 6975P-C).", "single point with PBEsol, 2 runs (248 to 249 atoms): 451 to 1,281 s each on 32 vCPUs (AMD EPYC, AMD EPYC 9755)."]}